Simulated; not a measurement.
{"formula": "GaAs", "space_group": "F-43m", "property": "the optical frequencies, with the atoms that move in each", "method": {"name": "lattice dynamics at Γ, starting from the crystal as relaxed in r²SCAN", "program": "our DFT code", "run_in": "r²SCAN", "as_run": ["Our DFT code calculated the vibrations at Γ by perturbation theory in r²SCAN, for the relaxed crystal."], "in_general": "The harmonic frequencies at the zone centre of the primitive cell are calculated in the ground state's own method and magnetic order, for a metal or an insulator. They leave out the longitudinal shift, anharmonicity and the rest of the zone, so they can't show that a crystal is stable. Against 15 or more crystals' measurements, r²SCAN's and HSE06's highest frequency was typically 2 or 3% off, more if soft. Our DFT code gives the force constants, or VASP the forces on displaced atoms, from which our own scripts take them. The scripts impose the crystal's symmetry and the acoustic sum rule, and find the modes."}, "notes": ["Our DFT code calculated the vibrations at Γ by perturbation theory in r²SCAN, for the relaxed crystal."], "structure": {"cell": {"a": 5.666}, "sites": [["Ga", "4a", 0, 0, 0], ["As", "4c", 0.25, 0.25, 0.25]], "relaxed_in": "r²SCAN", "starting_structure": "a measured one from the Crystallography Open Database"}, "values": {"lowest_optical_vibration_at_Γ_in_cm⁻¹": 265, "highest_vibration_at_Γ_without_the_longitudinal_shift_in_cm⁻¹": 265}, "notes_on_the_results": {"notes": ["Optical vibrations at Γ in cm⁻¹: 265 (×3). Its kinetic energy is 52% Ga and 48% As. In a polar crystal these are the transverse frequencies.", "Each element's frequency in cm⁻¹, if one of its atoms moved in every primitive cell, all in step, with the other atoms held, as a root mean square over sites and directions: Ga 191 and As 184. The root mean square of all the frequencies at Γ, with the three acoustic ones as zero, is 188 cm⁻¹."]}, "run_times": {"this_calculation": ["Our DFT code, r²SCAN DFPT Γ-point phonons with their ground state (2 atoms, 8×8×8 k-mesh): 43 s on 4 vCPUs (Intel Xeon)."]}}